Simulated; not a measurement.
{"formula": "CsNaCeF6", "space_group": "P-31c", "property": "Bader charges", "method": {"name": "r²SCAN, with Bader's analysis of the density", "program": "our DFT code", "known_error": "In our tests on over 100 crystals, our DFT code's and VASP's mean charges of an element differed by 0.01 e in the median, and by about 0.3 e at most, in perchlorates, where our DFT code's match a calculation with all the electrons."}, "notes": ["A Bader charge is not an oxidation state: in a salt it's usually smaller, and in an alloy it also counts how the atoms share the space.", "Our own script averages the atoms' charges, and gives any maximum of the density on a bond between two like atoms of a non-metal or metalloid to those atoms.", "The remaining notes are on the crystal's structure and ground state.", "The gap of a halide in r²SCAN is typically 25 to 35% too narrow, by our tests."], "structure": {"cell": {"a": 6.063, "c": 12.591}, "sites": [["Cs", "2b", 0, 0, 0], ["Na", "2c", "1/3", "2/3", 0.25], ["Ce", "2d", "2/3", "1/3", 0.25], ["F", "12i", 0.017, 0.3901, 0.6553]], "relaxed_in": "r²SCAN", "starting_structure": "a calculated one from the Alexandria database"}, "values": {"mean_charges_e": {"Cs": 0.95, "Na": 0.91, "Ce": 2.61, "F": -0.75}, "mean_basin_volumes_Å3": {"Cs": 38.5, "Na": 8.3, "Ce": 16.1, "F": 19.0}}, "ground_state": {"method": "r²SCAN", "program": "our DFT code", "energy_above_hull_meV_per_atom": 48, "magnetic_order": "none"}, "notes_on_the_results": {"notes": ["The basins leave out 12% of the cell, where the density is under 0.001 electrons per bohr³."]}, "run_times": {"this_property": ["Our DFT code, r²SCAN single point with Bader charges (18 atoms, 108 k-points): 64 s on 4 vCPUs (Intel Xeon)."]}}